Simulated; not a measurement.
{"formula": "Ca2LaNbO6", "space_group": "R3", "property": "point defect", "of": {"defect": "W on Nb's site"}, "method": {"name": "HSE06 supercell at one k-point, with the atoms held where r²SCAN left them after a search in PBEsol, and corrected for its size", "program": "VASP 6.6.1, with our DFT code for the band gap and the permittivities, and pydefect 0.10.1 for the correction"}, "notes": ["VASP then ran HSE06 on four of the defect's structures and on the perfect cell, with the atoms held. Those are the states that were stable in r²SCAN or might become so, with any other spin that lay lowest in PBEsol but that neither of the two could hold, and the hybrid hasn't tested any other charge. The valence-band top is the perfect cell's highest level, moved by r²SCAN's step from its k-point to the true top, and the gap of 5.3 eV is HSE06's by our DFT code.", "Where W has a partly filled d or f shell, its levels are less sure, since its structures and spins come from semilocal functionals, and a hybrid too can misplace such a shell.", "Each charge's spin was chosen at a k-point that splits degenerate levels, and in PBEsol unless another came close there, so a higher one may be the true one. Only the nearest neighbours are listed, so longer bonds may be left out.", "The remaining notes are on the crystal's structure and ground state.", "The crystal lies 60 meV per atom above another structure of this formula, one built by analogy with a form of Ca₂NdNbO₆, in space group Pc.", "In a wide-gap oxide of Ti, V, Nb, Ta, Mo or W, the gap in r²SCAN is typically 0 to 15% below the measured edge of absorption, by our tests."], "caution": "Some of these results are doubtful; see the notes after them.", "structure": {"cell": {"a": 5.771, "c": 14.967}, "sites": [["Ca", "3a", 0, 0, 0], ["Ca", "3a", 0, 0, 0.4956], ["La", "3a", 0, 0, 0.2241], ["Nb", "3a", 0, 0, 0.71], ["O", "9b", 0.0163, 0.3926, 0.4383], ["O", "9b", 0.066, 0.6712, 0.2839]], "relaxed_in": "r²SCAN", "starting_structure": "a calculated one from the Alexandria database"}, "values": {"host_band_gap_eV": 5.32, "stable_charges": [1, 0, -1, -2], "transition_levels": [{"charges": "+1/0", "above_valence_band_eV": 3.9, "below_conduction_band_eV": 1.42}, {"charges": "0/-1", "above_valence_band_eV": 4.47, "below_conduction_band_eV": 0.86}, {"charges": "-1/-2", "above_valence_band_eV": 4.99, "below_conduction_band_eV": 0.33}]}, "ground_state": {"method": "r²SCAN", "program": "our DFT code", "energy_above_hull_meV_per_atom": 60, "magnetic_order": "none"}, "notes_on_the_results": {"notes": ["Charges from +1 to −3 were calculated, in a supercell of 60 atoms whose images lie 10.1 Å apart. There, at one mean-value k-point, away from Γ, VASP relaxed 22 defect structures with PBEsol, and then, with r²SCAN, the best at each charge that the defect held. A relaxation stops, often at its first step in the second functional, once it is predicted to gain under 4 meV more in the first or 8 meV in the second, and that gain is counted. One that runs out of steps may have up to 50 meV left. The size correction (after Kumagai and Oba) uses a static permittivity of 21.", "As the Fermi level rises through the gap, the defect's charge goes from +1 to 0, then −1, then −2. (+1/0) lies 3.90 eV above the valence-band top and 1.42 eV below the conduction-band bottom. (0/−1) lies 4.47 eV above the valence-band top and 0.86 eV below the conduction-band bottom. (−1/−2) lies 4.99 eV above the valence-band top and 0.33 eV below the conduction-band bottom.", "Counting from the valence-band top, the study from r²SCAN's energies, in the same gap, has (+1/0) at 4.01 eV; (0/−1) at 4.48 eV; (−1/−2) at 4.85 eV.", "At a charge of +1, it has 6 O at 1.88 to 2.01 Å, where Nb had 6 O at 1.95 to 2.09 Å. At a charge of 0, with one unpaired electron and 83% of the atoms' spin on one W, it has 6 O at 1.88 to 2.07 Å, where Nb had 6 O at 1.95 to 2.09 Å. At a charge of −1, with two unpaired electrons and 89% of the atoms' spin on one W, it has 6 O at 1.99 to 2.10 Å, where Nb had 6 O at 1.95 to 2.09 Å. At a charge of −2, with three unpaired electrons and 88% of the atoms' spin on one W, it has 6 O at 2.11 to 2.14 Å, where Nb had 6 O at 1.95 to 2.09 Å.", "At a charge of −2, HSE06 leaves a force of 0.7 eV/Å, net of any in the perfect cell, on an atom, so that state might gain up to some tenths of an eV by relaxing.", "In the study in r²SCAN, the last electron at a charge of −1 and −2 is bound hardly more deeply, if at all, than one that traps itself in the perfect crystal, which gains 0.79 eV with its self-interaction avoided. So it may belong or pass to the host, and those charges may not be stable. In such a compound of Nb, HSE06's gap may be too wide as well as too narrow, and the levels' depths err with it."], "on_the_method": {"known_error": "Twenty donors' levels were 0.13 eV from measured ones on average, but the eight deeper than 0.1 eV were 0.3 off and the worst 1.2."}}, "run_times": {"this_property": ["Our DFT code, r²SCAN single point (10 atoms, 4×4×4 k-mesh): 8 s on 4 vCPUs (AMD EPYC).", "Our DFT code, HSE06 single point with band energies (10 atoms, 50 k-points, bands at 6 k-points): 46 s on 16 vCPUs (AMD EPYC).", "Our DFT code, r²SCAN single point with band energies (10 atoms, 5×5×5 k-mesh, bands at 4 k-points): 9 s on 4 vCPUs (AMD EPYC).", "Our DFT code, r²SCAN DFPT Γ-point phonons, permittivity and Born charges with their ground state (10 atoms, 4×4×4 k-mesh, further k-points of its own for the field's response): 19 s on 16 vCPUs (AMD EPYC).", "pydefect, finite-size charge corrections, 27 runs: 2 to 3 s each on 4 vCPUs, summing to 56 s.", "Its runs, timed or not, include those on the perfect crystal, and the semilocal search for the defect's structures."]}}